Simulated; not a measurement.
{"material": "amorphous SiO₂/largely crystalline HfO₂ with an oxide layer of Ba", "family": "dipole layers between amorphous silica and largely crystalline hafnia", "design": {"dopant": "Ba", "codopant": null, "share": 50}, "added_cations_1e14_per_cm2": {"Ba": 7.26}, "method": "Learned potentials made this structure. NEP89 quenched the two films, and PET-MAD relaxed them, and then, with every mass set to 25 u, melted the middle of the stack at 5000 K, held it at 3200 K for 4.5 ps, cooled it to 1400 K in 9 ps and then to 100 K, and relaxed it. r²SCAN at 500 eV (PAW, Γ point, dipole correction) then relaxed it for up to 12 steps, towards 0.12 eV/Å. Atoms tagged 0 stayed where the potentials put them, and those tagged 2 moved as one body. The undoped stacks' and crystalline oxides' values were calculated beforehand in the DFT code, with the same PAW files. A threshold shift is the vacuum step of a blank, which is the same stack with a layer of HfO₂, less this stack's.", "check_against_measurements": "This method missed its check: for six elements, differences between mean shifts were 0.32 V off, where 0.25 was allowed and predicting no change gives 0.44. That supports a large change's direction, and not its size. The other quantities are unchecked. No measured shift was compared for Ba.", "limits": "There is no silicon channel, gate metal or fixed charge, and the layer was put at the interface by hand. The potentials have no explicit long-range electrostatics. PET-MAD's energies favour large dipoles more than r²SCAN's do, so it probably exaggerates differences between layers. The slab's free faces can set its gap. The melt's height is fixed by an assumed volume for each oxide, which the added thickness mostly repeats.", "note": "This is one small glass. Its step scatters from glass to glass by 0.6 to 1.2 V, depending on the layer, so only the mean of many is a prediction. A state's shares are as the DFT code divides it among the atoms, and another division would give other shares.", "zero_of_the_shifts": "The blank only adds HfO₂ to HfO₂, which should shift nothing, yet its vacuum step lies 0.26 ± 0.05 V from that of the stack with no layer, for an unknown cause. So the zero of these shifts is unsure by about that much, and those from the blank were mostly more negative than the measured ones.", "threshold_shift_of_all_cells_V": {"mean": -1.329, "standard_error": 0.079, "cells": 126, "mean_from_the_stack_with_no_layer": -1.066}, "r2SCAN": {"vacuum_step_hafnia_less_silica_eV": -0.654, "slab_gap_eV": 3.992, "highest_filled_state_shares": {"O": 0.87, "Si": 0.0, "Hf": 0.0, "Ba": 0.12}, "lowest_empty_state_shares": {"O": 0.41, "Si": 0.0, "Hf": 0.57, "Ba": 0.01}, "threshold_shift_V": -0.08, "largest_force_left_eV_per_angstrom": 1.261, "dopants": {"Ba": {"effective_coordination_number": 5.54, "oxygen_bond_angstrom": 2.694, "share_of_its_oxygens_on_Si": 0.52, "share_of_its_oxygens_on_Hf": 0.55}}, "Si_O_Si_bridges": 44, "oxygens_on_one_Si": 9, "O_O_bonds": 0}, "structure_from_the_learned_potentials": {"cell_angstrom": [10.5, 10.5, 30.0], "elements": "O O Si O O O O O O O Si O O O Si Si O O Si Si O O Si Si O O Si O Si Si O Si Si Si Si Si O Si Si O Si O Si O O O O O Si O O O O O O Si O O O O O O O Si O O Si O O O O O O Hf Hf Hf O O O Hf O O O O O Hf O O O Hf Hf Hf O O O Hf O O O O O Hf O O O O O O O Hf O O O O Hf O Hf O O Hf Hf O O O Hf O O O O O Hf O Hf Hf Hf Hf O Hf O O O Hf O Hf O Ba Ba O Ba Ba Ba O Ba O O O O Ba O Ba", "tags": "1010001011010010111101101000001110001111111110101111000010000010000101112211222121112211111212222121121221212212111112122111222222211112111222211111111111111111", "positions_angstrom": [[9.415, 0.104, 11.643], [10.096, 2.97, 6.293], [0.549, 10.258, 11.601], [10.276, 7.886, 8.416], [8.275, 9.634, 7.773], [0.673, 5.413, 7.535], [8.298, 4.627, 10.685], [6.567, 9.819, 5.628], [1.031, 6.255, 9.991], [1.185, 1.121, 12.244], [7.968, 6.648, 6.642], [8.455, 8.597, 10.294], [10.433, 0.871, 7.838], [6.603, 4.826, 8.634], [5.853, 6.354, 12.707], [10.237, 1.318, 6.283], [7.354, 6.674, 13.306], [6.925, 1.789, 12.808], [7.05, 1.795, 11.219], [2.272, 5.498, 10.779], [8.426, 7.992, 5.786], [2.917, 2.604, 11.374], [7.753, 8.113, 14.069], [3.906, 7.888, 8.192], [3.148, 6.72, 11.365], [9.047, 0.356, 5.659], [1.273, 0.52, 8.669], [5.052, 3.951, 6.813], [8.095, 9.594, 6.16], [8.754, 8.41, 8.725], [6.13, 3.008, 10.603], [3.972, 8.146, 11.279], [3.042, 2.862, 9.751], [2.573, 0.771, 6.129], [4.541, 2.48, 7.263], [5.128, 10.182, 6.293], [3.385, 9.349, 12.117], [1.374, 2.874, 12.136], [8.06, 9.765, 11.356], [5.342, 7.761, 12.092], [6.693, 4.51, 10.263], [3.321, 10.475, 15.326], [0.322, 3.632, 14.979], [2.927, 4.494, 9.669], [4.983, 5.835, 13.989], [2.347, 10.496, 7.564], [7.67, 9.181, 12.807], [4.578, 6.407, 8.043], [9.296, 3.382, 10.239], [1.722, 4.692, 12.051], [5.936, 5.42, 11.368], [8.417, 2.065, 10.377], [7.896, 7.128, 8.211], [5.435, 1.147, 6.975], [3.135, 2.264, 6.467], [9.962, 4.317, 7.255], [6.838, 0.195, 10.798], [4.354, 2.448, 8.87], [2.32, 7.533, 7.953], [6.473, 6.124, 6.285], [8.878, 5.3, 6.532], [1.109, 0.936, 5.448], [4.157, 8.451, 9.689], [0.96, 6.769, 8.429], [9.624, 3.639, 8.702], [4.681, 8.892, 7.178], [5.628, 5.337, 7.436], [1.812, 2.006, 9.142], [3.78, 10.468, 5.369], [0.691, 8.894, 12.416], [0.912, 3.146, 16.443], [0.983, 10.138, 9.984], [5.845, 5.694, 22.62], [7.1, 2.192, 24.202], [3.177, 7.238, 18.308], [5.914, 2.152, 20.466], [8.568, 5.696, 22.807], [5.846, 2.192, 22.619], [5.808, 0.443, 24.576], [1.297, 5.064, 17.153], [5.806, 7.449, 24.576], [1.875, 0.16, 20.442], [2.17, 5.432, 19.15], [1.254, 3.008, 13.783], [0.553, 3.944, 24.568], [9.684, 7.444, 23.094], [6.966, 3.901, 20.132], [9.975, 7.39, 20.909], [7.255, 7.034, 20.508], [3.728, 3.895, 18.983], [8.73, 0.346, 18.824], [7.102, 9.191, 24.202], [9.998, 1.969, 18.89], [3.32, 2.195, 22.816], [5.848, 9.189, 22.618], [9.682, 3.944, 23.094], [0.554, 0.444, 24.569], [4.753, 5.786, 18.914], [8.57, 9.193, 22.808], [6.792, 5.448, 16.636], [7.972, 0.906, 17.113], [4.432, 7.447, 23.106], [7.217, 0.674, 20.216], [8.249, 7.442, 24.624], [2.994, 3.944, 24.628], [4.612, 7.616, 21.054], [5.806, 3.946, 24.577], [10.208, 5.44, 18.417], [8.247, 3.944, 24.62], [1.845, 9.193, 24.201], [10.351, 3.947, 20.923], [0.552, 7.444, 24.569], [7.922, 9.005, 18.954], [10.406, 9.624, 18.51], [5.962, 5.611, 20.519], [9.295, 3.199, 14.879], [0.674, 2.036, 20.455], [0.596, 5.688, 22.612], [6.84, 8.635, 15.257], [1.846, 5.692, 24.2], [7.101, 5.694, 24.201], [1.998, 7.814, 20.173], [2.143, 2.74, 19.286], [4.999, 2.376, 18.686], [9.683, 0.445, 23.096], [3.318, 9.197, 22.816], [2.994, 0.445, 24.631], [3.318, 5.696, 22.814], [0.593, 2.192, 22.614], [8.249, 0.443, 24.623], [4.434, 0.445, 23.107], [9.838, 0.366, 20.966], [6.691, 8.92, 20.521], [0.447, 9.164, 20.374], [3.566, 9.394, 20.35], [4.434, 3.946, 23.104], [5.287, 9.188, 19.259], [5.021, 5.703, 16.037], [4.473, 3.918, 20.935], [0.595, 9.189, 22.614], [8.566, 2.193, 22.807], [1.847, 2.194, 24.2], [2.992, 7.444, 24.629], [0.502, 5.745, 20.325], [3.062, 9.239, 18.366], [2.394, 8.358, 14.474], [1.799, 0.776, 17.328], [9.27, 7.936, 14.563], [4.154, 0.955, 13.147], [8.792, 7.453, 17.154], [8.66, 0.85, 14.423], [3.439, 4.604, 16.942], [8.281, 3.562, 17.561], [0.032, 3.219, 11.229], [1.721, 7.015, 16.988], [4.567, 0.533, 21.047], [0.539, 5.26, 15.194], [10.066, 6.445, 12.545], [4.389, 7.428, 16.639], [5.424, 10.01, 16.888]]}, "structure_after_r2SCAN": {"cell_angstrom": [10.5, 10.5, 30.0], "elements": "O O Si O O O O O O O Si O O O Si Si O O Si Si O O Si Si O O Si O Si Si O Si Si Si Si Si O Si Si O Si O Si O O O O O Si O O O O O O Si O O O O O O O Si O O Si O O O O O O Hf Hf Hf O O O Hf O O O O O Hf O O O Hf Hf Hf O O O Hf O O O O O Hf O O O O O O O Hf O O O O Hf O Hf O O Hf Hf O O O Hf O O O O O Hf O Hf Hf Hf Hf O Hf O O O Hf O Hf O Ba Ba O Ba Ba Ba O Ba O O O O Ba O Ba", "tags": "1010001011010010111101101000001110001111111110101111000010000010000101112211222121112211111212222121121221212212111112122111222222211112111222211111111111111111", "positions_angstrom": [[9.458, 0.061, 11.604], [10.096, 2.97, 6.293], [0.595, 10.236, 11.566], [10.276, 7.886, 8.416], [8.275, 9.634, 7.773], [0.673, 5.413, 7.535], [8.326, 4.566, 10.69], [6.567, 9.819, 5.628], [1.056, 6.257, 9.979], [1.175, 1.122, 12.238], [7.968, 6.648, 6.642], [8.436, 8.581, 10.301], [10.433, 0.871, 7.838], [6.603, 4.826, 8.634], [6.016, 6.383, 12.531], [10.237, 1.318, 6.283], [7.568, 6.733, 12.977], [7.175, 1.897, 12.73], [7.189, 1.796, 11.147], [2.327, 5.506, 10.716], [8.426, 7.992, 5.786], [2.952, 2.575, 11.304], [7.849, 8.06, 13.958], [3.906, 7.888, 8.192], [3.232, 6.709, 11.273], [9.047, 0.356, 5.659], [1.273, 0.52, 8.669], [5.052, 3.951, 6.813], [8.095, 9.594, 6.16], [8.754, 8.41, 8.725], [6.209, 2.936, 10.517], [4.042, 8.145, 11.216], [3.031, 2.865, 9.699], [2.573, 0.771, 6.129], [4.541, 2.48, 7.263], [5.128, 10.182, 6.293], [3.484, 9.33, 12.079], [1.47, 2.864, 12.089], [8.074, 9.745, 11.388], [5.483, 7.756, 11.858], [6.739, 4.458, 10.225], [3.665, 10.855, 14.97], [0.688, 4.137, 14.641], [2.929, 4.489, 9.589], [5.248, 5.922, 13.87], [2.347, 10.496, 7.564], [7.641, 9.292, 12.878], [4.578, 6.407, 8.043], [9.358, 3.364, 10.237], [1.788, 4.668, 11.961], [5.946, 5.352, 11.286], [8.533, 2.006, 10.278], [7.896, 7.128, 8.211], [5.435, 1.147, 6.975], [3.135, 2.264, 6.467], [9.962, 4.317, 7.255], [6.878, 0.207, 10.807], [4.354, 2.448, 8.87], [2.32, 7.533, 7.953], [6.473, 6.124, 6.285], [8.878, 5.3, 6.532], [1.109, 0.936, 5.448], [4.167, 8.512, 9.642], [0.96, 6.769, 8.429], [9.624, 3.639, 8.702], [4.681, 8.892, 7.178], [5.628, 5.337, 7.436], [1.788, 2.024, 9.111], [3.78, 10.468, 5.369], [0.76, 8.872, 12.345], [0.914, 3.646, 16.172], [1.03, 10.122, 9.965], [6.417, 6.263, 22.159], [7.672, 2.761, 23.74], [3.463, 7.76, 17.961], [6.417, 2.746, 19.995], [9.14, 6.265, 22.345], [6.418, 2.762, 22.158], [6.38, 1.012, 24.115], [1.696, 5.453, 16.884], [6.378, 8.018, 24.114], [2.391, 0.758, 19.922], [2.584, 5.969, 18.872], [1.485, 3.033, 13.732], [1.125, 4.514, 24.107], [10.256, 8.013, 22.633], [7.399, 4.536, 19.635], [10.515, 7.922, 20.486], [7.718, 7.564, 19.81], [4.183, 4.429, 18.552], [9.3, 0.926, 18.32], [7.674, 9.76, 23.74], [10.412, 2.556, 18.497], [3.892, 2.764, 22.354], [6.42, 9.758, 22.157], [10.255, 4.513, 22.632], [1.126, 1.013, 24.107], [5.118, 6.39, 18.437], [9.142, 9.762, 22.346], [7.216, 5.895, 16.556], [8.507, 1.148, 16.535], [5.004, 8.016, 22.645], [7.753, 1.372, 19.605], [8.822, 8.011, 24.163], [3.567, 4.513, 24.167], [5.178, 8.203, 20.565], [6.379, 4.516, 24.115], [10.559, 5.85, 18.094], [8.819, 4.513, 24.159], [2.417, 9.762, 23.74], [10.791, 4.443, 20.534], [1.125, 8.013, 24.107], [9.057, 9.552, 19.195], [11.073, 10.322, 17.951], [6.378, 6.214, 20.022], [9.657, 4.108, 14.195], [1.183, 2.576, 20.0], [1.168, 6.257, 22.151], [6.681, 8.135, 15.076], [2.418, 6.261, 23.739], [7.674, 6.263, 23.74], [2.511, 8.522, 19.727], [2.517, 3.372, 18.686], [5.442, 2.924, 18.247], [10.255, 1.014, 22.634], [3.89, 9.766, 22.354], [3.566, 1.014, 24.169], [3.891, 6.265, 22.353], [1.165, 2.761, 22.152], [8.821, 1.012, 24.162], [5.006, 1.014, 22.646], [10.4, 0.977, 20.538], [7.282, 9.484, 20.16], [0.853, 9.75, 19.863], [4.117, 10.008, 19.832], [5.006, 4.516, 22.643], [6.044, 9.835, 18.774], [5.521, 6.323, 15.826], [4.953, 4.5, 20.488], [1.167, 9.758, 22.152], [9.138, 2.762, 22.346], [2.419, 2.763, 23.739], [3.564, 8.013, 24.168], [0.906, 6.213, 19.931], [3.694, 9.808, 17.907], [2.436, 8.582, 14.404], [2.315, 1.367, 16.86], [9.333, 8.015, 14.524], [4.442, 1.021, 12.795], [9.065, 7.836, 17.166], [9.285, 1.468, 14.01], [3.791, 5.118, 16.598], [8.647, 4.004, 17.138], [0.079, 3.186, 11.241], [1.874, 7.461, 16.806], [5.13, 1.11, 20.582], [1.241, 5.658, 14.827], [10.132, 6.414, 12.513], [4.444, 7.928, 16.207], [5.764, 10.318, 16.296]]}, "run_times": ["melt and quench of 2 cells with the learned potential PET-MAD, 64 runs (160 atoms): 2,282 to 7,462 s each on 4 vCPUs (AMD EPYC, Intel Xeon).", "r²SCAN relaxation, 126 runs (160 atoms): 100 to 864 s each on 16 vCPUs (AMD EPYC, Intel Xeon).", "HSE06 single point, 4 runs (160 atoms): 441 to 710 s each on 16 vCPUs (AMD EPYC, Intel Xeon)."]}